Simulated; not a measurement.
{"material": "amorphous Zr₀.₆Sn₀.₄O₂ on GaN", "family": "amorphous insulators on GaN and silicon carbide", "design": {"channel": "GaN", "host": "Zr", "guest": "Sn", "share": 0.4, "nitrogen": 0}, "what": "one periodic stack of amorphous Zr₀.₆Sn₀.₄O₂ and GaN(0001), with two interfaces", "formula": "Ga120Sn14Zr21H18N120O79", "method": "Quenched from the melt with the learned potential PET-MAD, and partly relaxed in r²SCAN with the channel's inner planes held. The barriers use this stack's line-up, HSE06 edges for the channel, and dielectric-dependent PBE0 edges for the vibrating glass. The channel is two mirrored halves, whose backs are capped with hydrogen and face each other across a gap.", "check_against_measurements": {"summary": "Barriers for holes were compared with 18 photoemission values from three groups, mostly of simple oxides on GaN. A change of insulator within one group's values was 0.63 eV off, against 1.03 eV for predicting no change, but among the metal oxides alone it was hardly better than predicting no change. Barriers for electrons failed the same check (1.6 eV off, no better than no change), and oxynitrides, the interface's own dipole and the other properties are unchecked.", "properties": {"barrier for holes": {"bar": "missed, with an error in a change of 0.63 eV, where 0.5 was allowed and predicting no change gives 1.03", "least_change_taken_as_resolved": "0.65 eV"}}, "failed": {"barrier for electrons": "an error in a change of 1.63 eV, against a bar of 0.50 and 1.60 for predicting no change"}}, "known_limit": "Against 12 measured cases on GaN and SiC, ten of this method's conduction edges were within about 0.8 eV, as often high as low. MgO's was about 3 eV too low, and that of an oxide of Al and Ti 1.5 eV too high. So a change in the barrier for electrons between insulators was no better than predicting none.", "caveats": ["By our own rule, a cell is partly crystallised if its cations' strongest Bragg peak is over half a perfect crystal's. Glassy ones have 0.15 to 0.4 of it, and some lie between.", "The hybrid's gaps of these glasses can miss those of real films by about 2 eV either way. Silica's is 9.9 eV against a measured 8.9 (Afanas'ev and Stesmans, 2000), and MgO's barriers on GaN are 2.3 eV for holes and 0.1 for electrons, against a measured 1.2 and 2.8 (Supardan and colleagues, 2019)."], "against_photoemission": "This very pair wasn't compared. In the check's ZrO₂ on GaN, the insulator's conduction edge over the channel's valence edge is 0.32 eV below one group's measured value, and the barrier for holes is 0.75 eV above one group's measured value. This design may miss by another amount.", "quench_ps": 13.8, "partly_crystallised": false, "strongest_bragg_peak_of_the_cations": 0.291, "barriers_ev": {"electrons": 0.557, "holes": 0.917}, "r2scan_gap_at_one_k_point_ev": 2.187, "largest_force_left_ev_angstrom": 0.082, "structure_from_learned_potential": {"lattice_angstrom": [[9.567, 5.524, 0.0], [-9.567, 5.524, 0.0], [0.0, 0.0, 44.995]], "sites_fractional": [["Ga", 0.0052, 0.5069, 0.6248], ["Ga", 0.1695, 0.838, 0.6233], ["Ga", 0.0018, 0.0027, 0.6233], ["Ga", 0.1709, 0.3354, 0.622], ["Ga", 0.337, 0.6691, 0.6261], ["Ga", 0.3355, 0.1683, 0.6258], ["Ga", 0.5021, 0.5017, 0.6247], ["Ga", 0.6658, 0.835, 0.6229], ["Ga", 0.5043, 0.0094, 0.6254], ["Ga", 0.6713, 0.3418, 0.6227], ["Ga", 0.8348, 0.6734, 0.6219], ["Ga", 0.8374, 0.1689, 0.6205], ["N", 0.1717, 0.6712, 0.6103], ["N", 0.3364, 0.0041, 0.6097], ["N", 0.1695, 0.1678, 0.6093], ["N", 0.3373, 0.5031, 0.6096], ["N", 0.4995, 0.8394, 0.6104], ["N", 0.5008, 0.3349, 0.61], ["N", 0.6651, 0.6675, 0.6089], ["N", 0.8353, 0.0003, 0.6082], ["N", 0.6704, 0.1733, 0.6095], ["N", 0.8392, 0.5071, 0.6093], ["N", 0.003, 0.8374, 0.6088], ["N", 0.0048, 0.3397, 0.6091], ["Ga", 0.1678, 0.6672, 0.5666], ["Ga", 0.334, 0.0009, 0.5664], ["Ga", 0.1674, 0.1664, 0.5661], ["Ga", 0.3344, 0.501, 0.5663], ["Ga", 0.4992, 0.8342, 0.5668], ["Ga", 0.4993, 0.3332, 0.5664], ["Ga", 0.6658, 0.6664, 0.5658], ["Ga", 0.8337, 0.9994, 0.5654], ["Ga", 0.6662, 0.1669, 0.5659], ["Ga", 0.8346, 0.5008, 0.5659], ["Ga", 0.0007, 0.8341, 0.5657], ["Ga", 0.0011, 0.3349, 0.5658], ["N", 0.0, 0.5, 0.5516], ["N", 0.1667, 0.8333, 0.5516], ["N", 0.0, 0.0, 0.5516], ["N", 0.1667, 0.3333, 0.5516], ["N", 0.3333, 0.6667, 0.5516], ["N", 0.3333, 0.1667, 0.5516], ["N", 0.5, 0.5, 0.5516], ["N", 0.6667, 0.8333, 0.5516], ["N", 0.5, 0.0, 0.5516], ["N", 0.6667, 0.3333, 0.5516], ["N", 0.8333, 0.6667, 0.5516], ["N", 0.8333, 0.1667, 0.5516], ["Ga", 0.0, 0.5, 0.5081], ["Ga", 0.1667, 0.8333, 0.5081], ["Ga", 0.0, 0.0, 0.5081], ["Ga", 0.1667, 0.3333, 0.5081], ["Ga", 0.3333, 0.6667, 0.5081], ["Ga", 0.3333, 0.1667, 0.5081], ["Ga", 0.5, 0.5, 0.5081], ["Ga", 0.6667, 0.8333, 0.5081], ["Ga", 0.5, 0.0, 0.5081], ["Ga", 0.6667, 0.3333, 0.5081], ["Ga", 0.8333, 0.6667, 0.5081], ["Ga", 0.8333, 0.1667, 0.5081], ["N", 0.1667, 0.6667, 0.4939], ["N", 0.3333, 1.0, 0.4939], ["N", 0.1667, 0.1667, 0.4939], ["N", 0.3333, 0.5, 0.4939], ["N", 0.5, 0.8333, 0.4939], ["N", 0.5, 0.3333, 0.4939], ["N", 0.6667, 0.6667, 0.4939], ["N", 0.8333, 1.0, 0.4939], ["N", 0.6667, 0.1667, 0.4939], ["N", 0.8333, 0.5, 0.4939], ["N", 0.0, 0.8333, 0.4939], ["N", 1.0, 0.3333, 0.4939], ["Ga", 0.1667, 0.6667, 0.4504], ["Ga", 0.3333, 1.0, 0.4504], ["Ga", 0.1667, 0.1667, 0.4504], ["Ga", 0.3333, 0.5, 0.4504], ["Ga", 0.5, 0.8333, 0.4504], ["Ga", 0.5, 0.3333, 0.4504], ["Ga", 0.6667, 0.6667, 0.4504], ["Ga", 0.8333, 1.0, 0.4504], ["Ga", 0.6667, 0.1667, 0.4504], ["Ga", 0.8333, 0.5, 0.4504], ["Ga", 0.0, 0.8333, 0.4504], ["Ga", 1.0, 0.3333, 0.4504], ["N", 0.0, 0.5, 0.4362], ["N", 0.1667, 0.8333, 0.4362], ["N", 0.0, 0.0, 0.4362], ["N", 0.1667, 0.3333, 0.4362], ["N", 0.3333, 0.6667, 0.4362], ["N", 0.3333, 0.1667, 0.4362], ["N", 0.5, 0.5, 0.4362], ["N", 0.6667, 0.8333, 0.4362], ["N", 0.5, 0.0, 0.4362], ["N", 0.6667, 0.3333, 0.4362], ["N", 0.8333, 0.6667, 0.4362], ["N", 0.8333, 0.1667, 0.4362], ["Ga", 0.0, 0.5, 0.3927], ["Ga", 0.1667, 0.8333, 0.3927], ["Ga", 0.0, 0.0, 0.3927], ["Ga", 0.1667, 0.3333, 0.3927], ["Ga", 0.3333, 0.6667, 0.3927], ["Ga", 0.3333, 0.1667, 0.3927], ["Ga", 0.5, 0.5, 0.3927], ["Ga", 0.6667, 0.8333, 0.3927], ["Ga", 0.5, 0.0, 0.3927], ["Ga", 0.6667, 0.3333, 0.3927], ["Ga", 0.8333, 0.6667, 0.3927], ["Ga", 0.8333, 0.1667, 0.3927], ["N", 0.1667, 0.6667, 0.3785], ["N", 0.3333, 1.0, 0.3785], ["N", 0.1667, 0.1667, 0.3785], ["N", 0.3333, 0.5, 0.3785], ["N", 0.5, 0.8333, 0.3785], ["N", 0.5, 0.3333, 0.3785], ["N", 0.6667, 0.6667, 0.3785], ["N", 0.8333, 1.0, 0.3785], ["N", 0.6667, 0.1667, 0.3785], ["N", 0.8333, 0.5, 0.3785], ["N", 0.0, 0.8333, 0.3785], ["N", 1.0, 0.3333, 0.3785], ["H", 0.3333, 1.0, 0.3558], ["H", 0.1667, 0.1667, 0.3558], ["H", 0.3333, 0.5, 0.3558], ["H", 0.5, 0.8333, 0.3558], ["H", 0.6667, 0.6667, 0.3558], ["H", 0.6667, 0.1667, 0.3558], ["H", 0.8333, 0.5, 0.3558], ["H", 0.0, 0.8333, 0.3558], ["H", 1.0, 0.3333, 0.3558], ["Ga", 0.0004, 0.4986, 0.001], ["Ga", 0.1696, 0.8366, 0.9958], ["Ga", 0.999, 0.9981, 0.9991], ["Ga", 0.1643, 0.3279, 0.0017], ["Ga", 0.3316, 0.661, 0.0036], ["Ga", 0.3346, 0.1637, 0.0009], ["Ga", 0.4977, 0.4937, 0.9986], ["Ga", 0.6645, 0.8277, 0.0016], ["Ga", 0.4963, 0.9917, 0.0025], ["Ga", 0.668, 0.3307, 0.0006], ["Ga", 0.8324, 0.6603, 0.9996], ["Ga", 0.8295, 0.1582, 0.9996], ["N", 0.1661, 0.6687, 0.0139], ["N", 0.3318, 0.9966, 0.0145], ["N", 0.1669, 0.1631, 0.0148], ["N", 0.3332, 0.4937, 0.0153], ["N", 0.499, 0.8275, 0.0159], ["N", 0.5016, 0.3316, 0.0143], ["N", 0.6645, 0.6599, 0.0138], ["N", 0.8311, 0.9946, 0.0147], ["N", 0.6646, 0.1612, 0.0145], ["N", 0.8342, 0.4966, 0.015], ["N", 0.9999, 0.8299, 0.0124], ["N", 0.996, 0.3278, 0.0138], ["Ga", 0.1662, 0.6681, 0.0574], ["Ga", 0.3322, 0.999, 0.0576], ["Ga", 0.1666, 0.1659, 0.0578], ["Ga", 0.334, 0.4988, 0.0582], ["Ga", 0.5005, 0.8329, 0.0587], ["Ga", 0.5004, 0.3335, 0.0575], ["Ga", 0.6663, 0.6652, 0.0573], ["Ga", 0.8336, 0.9996, 0.0577], ["Ga", 0.6669, 0.1664, 0.0577], ["Ga", 0.8334, 0.4998, 0.0579], ["Ga", 0.0006, 0.8329, 0.0564], ["Ga", 0.9992, 0.3324, 0.0575], ["N", 0.0, 0.5, 0.0719], ["N", 0.1667, 0.8333, 0.0719], ["N", 0.0, 0.0, 0.0719], ["N", 0.1667, 0.3333, 0.0719], ["N", 0.3333, 0.6667, 0.0719], ["N", 0.3333, 0.1667, 0.0719], ["N", 0.5, 0.5, 0.0719], ["N", 0.6667, 0.8333, 0.0719], ["N", 0.5, 0.0, 0.0719], ["N", 0.6667, 0.3333, 0.0719], ["N", 0.8333, 0.6667, 0.0719], ["N", 0.8333, 0.1667, 0.0719], ["Ga", 0.0, 0.5, 0.1154], ["Ga", 0.1667, 0.8333, 0.1154], ["Ga", 0.0, 0.0, 0.1154], ["Ga", 0.1667, 0.3333, 0.1154], ["Ga", 0.3333, 0.6667, 0.1154], ["Ga", 0.3333, 0.1667, 0.1154], ["Ga", 0.5, 0.5, 0.1154], ["Ga", 0.6667, 0.8333, 0.1154], ["Ga", 0.5, 0.0, 0.1154], ["Ga", 0.6667, 0.3333, 0.1154], ["Ga", 0.8333, 0.6667, 0.1154], ["Ga", 0.8333, 0.1667, 0.1154], ["N", 0.1667, 0.6667, 0.1297], ["N", 0.3333, 1.0, 0.1297], ["N", 0.1667, 0.1667, 0.1297], ["N", 0.3333, 0.5, 0.1297], ["N", 0.5, 0.8333, 0.1297], ["N", 0.5, 0.3333, 0.1297], ["N", 0.6667, 0.6667, 0.1297], ["N", 0.8333, 1.0, 0.1297], ["N", 0.6667, 0.1667, 0.1297], ["N", 0.8333, 0.5, 0.1297], ["N", 0.0, 0.8333, 0.1297], ["N", 1.0, 0.3333, 0.1297], ["Ga", 0.1667, 0.6667, 0.1732], ["Ga", 0.3333, 1.0, 0.1732], ["Ga", 0.1667, 0.1667, 0.1732], ["Ga", 0.3333, 0.5, 0.1732], ["Ga", 0.5, 0.8333, 0.1732], ["Ga", 0.5, 0.3333, 0.1732], ["Ga", 0.6667, 0.6667, 0.1732], ["Ga", 0.8333, 1.0, 0.1732], ["Ga", 0.6667, 0.1667, 0.1732], ["Ga", 0.8333, 0.5, 0.1732], ["Ga", 0.0, 0.8333, 0.1732], ["Ga", 1.0, 0.3333, 0.1732], ["N", 0.0, 0.5, 0.1874], ["N", 0.1667, 0.8333, 0.1874], ["N", 0.0, 0.0, 0.1874], ["N", 0.1667, 0.3333, 0.1874], ["N", 0.3333, 0.6667, 0.1874], ["N", 0.3333, 0.1667, 0.1874], ["N", 0.5, 0.5, 0.1874], ["N", 0.6667, 0.8333, 0.1874], ["N", 0.5, 0.0, 0.1874], ["N", 0.6667, 0.3333, 0.1874], ["N", 0.8333, 0.6667, 0.1874], ["N", 0.8333, 0.1667, 0.1874], ["Ga", 0.0, 0.5, 0.2309], ["Ga", 0.1667, 0.8333, 0.2309], ["Ga", 0.0, 0.0, 0.2309], ["Ga", 0.1667, 0.3333, 0.2309], ["Ga", 0.3333, 0.6667, 0.2309], ["Ga", 0.3333, 0.1667, 0.2309], ["Ga", 0.5, 0.5, 0.2309], ["Ga", 0.6667, 0.8333, 0.2309], ["Ga", 0.5, 0.0, 0.2309], ["Ga", 0.6667, 0.3333, 0.2309], ["Ga", 0.8333, 0.6667, 0.2309], ["Ga", 0.8333, 0.1667, 0.2309], ["N", 0.1667, 0.6667, 0.2451], ["N", 0.3333, 1.0, 0.2451], ["N", 0.1667, 0.1667, 0.2451], ["N", 0.3333, 0.5, 0.2451], ["N", 0.5, 0.8333, 0.2451], ["N", 0.5, 0.3333, 0.2451], ["N", 0.6667, 0.6667, 0.2451], ["N", 0.8333, 1.0, 0.2451], ["N", 0.6667, 0.1667, 0.2451], ["N", 0.8333, 0.5, 0.2451], ["N", 0.0, 0.8333, 0.2451], ["N", 1.0, 0.3333, 0.2451], ["H", 0.3333, 1.0, 0.2678], ["H", 0.1667, 0.1667, 0.2678], ["H", 0.3333, 0.5, 0.2678], ["H", 0.5, 0.8333, 0.2678], ["H", 0.6667, 0.6667, 0.2678], ["H", 0.6667, 0.1667, 0.2678], ["H", 0.8333, 0.5, 0.2678], ["H", 0.0, 0.8333, 0.2678], ["H", 1.0, 0.3333, 0.2678], ["O", 0.2977, 0.3511, 0.7174], ["O", 0.2644, 0.7026, 0.8004], ["O", 0.9991, 0.1615, 0.7097], ["O", 0.896, 0.8894, 0.7168], ["O", 0.4113, 0.4638, 0.8527], ["Sn", 0.1855, 0.1768, 0.6917], ["O", 0.7712, 0.2991, 0.9094], ["O", 0.5928, 0.6291, 0.7156], ["O", 0.9443, 0.1439, 0.8318], ["O", 0.4763, 0.8057, 0.8631], ["O", 0.2102, 0.5838, 0.8534], ["O", 0.1677, 0.8488, 0.6645], ["O", 0.7137, 0.1014, 0.7079], ["O", 0.8718, 0.3596, 0.7125], ["O", 0.3277, 0.161, 0.6668], ["O", 0.1789, 0.0087, 0.7124], ["Zr", 0.8905, 0.2708, 0.8782], ["Zr", 0.7975, 0.9812, 0.6908], ["Zr", 0.9244, 0.0152, 0.7541], ["O", 0.8509, 0.1648, 0.6612], ["O", 0.7976, 0.1224, 0.9586], ["O", 0.009, 0.0038, 0.7956], ["O", 0.1882, 0.8598, 0.9551], ["Zr", 0.1381, 0.2085, 0.8072], ["O", 0.0256, 0.4654, 0.9027], ["Zr", 0.3973, 0.0938, 0.8], ["O", 0.011, 0.5073, 0.9597], ["O", 0.8368, 0.8161, 0.8527], ["Sn", 0.8561, 0.001, 0.9319], ["O", 0.8465, 0.4196, 0.7893], ["Sn", 0.31, 0.3101, 0.9354], ["O", 0.2669, 0.1419, 0.8199], ["O", 0.1757, 0.7675, 0.7177], ["O", 0.0975, 0.5694, 0.759], ["O", 0.2672, 0.4314, 0.9084], ["O", 0.4323, 0.9851, 0.8311], ["O", 0.5079, 0.845, 0.7717], ["Sn", 0.0089, 0.837, 0.6904], ["O", 0.5068, 0.0549, 0.6656], ["O", 0.1532, 0.4735, 0.7119], ["O", 0.2356, 0.1513, 0.9074], ["Zr", 0.6758, 0.3923, 0.7674], ["O", 0.1742, 0.3461, 0.9605], ["Sn", 0.4796, 0.8005, 0.936], ["Zr", 0.0562, 0.535, 0.8093], ["O", 0.3517, 0.65, 0.666], ["O", 0.9287, 0.1438, 0.9008], ["O", 0.9303, 0.3745, 0.839], ["O", 0.6747, 0.9778, 0.8186], ["Zr", 0.2005, 0.4108, 0.7556], ["O", 0.5125, 0.3073, 0.7951], ["O", 0.8041, 0.6176, 0.9594], ["Zr", 0.3871, 0.547, 0.6965], ["Zr", 0.5107, 0.48, 0.8142], ["Zr", 0.8044, 0.2078, 0.8084], ["O", 0.7007, 0.9071, 0.7332], ["O", 0.6536, 0.3981, 0.7218], ["Zr", 0.8295, 0.9294, 0.8206], ["O", 0.2724, 0.8992, 0.8866], ["O", 0.8283, 0.1199, 0.7703], ["O", 0.0746, 0.369, 0.7951], ["Sn", 0.2737, 0.0095, 0.925], ["O", 0.6911, 0.3237, 0.9603], ["O", 0.0039, 0.0289, 0.9598], ["O", 0.1714, 0.3253, 0.6638], ["O", 0.6956, 0.1572, 0.8582], ["O", 0.5126, 0.5027, 0.6663], ["O", 0.6871, 0.519, 0.8369], ["O", 0.4793, 0.1084, 0.9106], ["O", 0.6406, 0.5526, 0.7728], ["Zr", 0.6033, 0.0257, 0.7462], ["O", 0.0162, 0.4981, 0.6658], ["Sn", 0.6927, 0.5494, 0.6911], ["O", 0.688, 0.3803, 0.6639], ["O", 0.9746, 0.6665, 0.9012], ["Sn", 0.0018, 0.322, 0.6848], ["Sn", 0.6416, 0.1459, 0.938], ["O", 0.6189, 0.9727, 0.9118], ["Zr", 0.3417, 0.9686, 0.697], ["O", 0.5201, 0.6706, 0.9108], ["Sn", 0.0255, 0.5646, 0.7147], ["Zr", 0.8298, 0.644, 0.8642], ["Zr", 0.374, 0.5863, 0.876], ["Sn", 0.6594, 0.2398, 0.6944], ["O", 0.3346, 0.6491, 0.9629], ["O", 0.6193, 0.1635, 0.7816], ["O", 0.8175, 0.8236, 0.9146], ["Zr", 0.5083, 0.0035, 0.8736], ["O", 0.1155, 0.1986, 0.7616], ["O", 0.5369, 0.6774, 0.8079], ["O", 0.6491, 0.8084, 0.9601], ["O", 0.7809, 0.838, 0.7794], ["O", 0.6721, 0.8483, 0.663], ["O", 0.3435, 0.1725, 0.9601], ["Sn", 0.1423, 0.6897, 0.879], ["Zr", 0.4669, 0.8119, 0.8169], ["O", 0.319, 0.4007, 0.7901], ["O", 0.8352, 0.6982, 0.6628], ["Zr", 0.8555, 0.4957, 0.928], ["O", 0.003, 0.0019, 0.6652], ["O", 0.4342, 0.876, 0.7201], ["Zr", 0.601, 0.7137, 0.7576], ["O", 0.3755, 0.6082, 0.7439], ["O", 0.7097, 0.5325, 0.9039], ["O", 0.3254, 0.95, 0.769], ["O", 0.4929, 0.9705, 0.9614], ["O", 0.5005, 0.1299, 0.7231], ["Sn", 0.1688, 0.505, 0.9358], ["O", 0.01, 0.6563, 0.8429], ["Zr", 0.2936, 0.7606, 0.7544], ["O", 0.492, 0.4791, 0.9561], ["O", 0.2864, 0.6872, 0.9107], ["O", 0.8964, 0.6436, 0.7125], ["Sn", 0.6681, 0.6484, 0.9329]]}, "structure_after_r2scan": {"lattice_angstrom": [[9.567, 5.524, 0.0], [-9.567, 5.524, 0.0], [0.0, 0.0, 44.995]], "sites_fractional": [["Ga", 0.0046, 0.5072, 0.6244], ["Ga", 0.1689, 0.8387, 0.6233], ["Ga", 0.0016, 0.0031, 0.6234], ["Ga", 0.1706, 0.336, 0.6219], ["Ga", 0.3369, 0.6697, 0.6257], ["Ga", 0.3351, 0.169, 0.6257], ["Ga", 0.5015, 0.5023, 0.6245], ["Ga", 0.6661, 0.8359, 0.6227], ["Ga", 0.5034, 0.0099, 0.6253], ["Ga", 0.6707, 0.3423, 0.6226], ["Ga", 0.8348, 0.6742, 0.6218], ["Ga", 0.837, 0.1692, 0.6204], ["N", 0.1714, 0.672, 0.6103], ["N", 0.3359, 0.0049, 0.6097], ["N", 0.1692, 0.1684, 0.6094], ["N", 0.337, 0.5036, 0.6095], ["N", 0.4999, 0.8404, 0.6104], ["N", 0.5005, 0.3355, 0.6099], ["N", 0.665, 0.6682, 0.6089], ["N", 0.8356, 0.0012, 0.6082], ["N", 0.6701, 0.1738, 0.6096], ["N", 0.8387, 0.5077, 0.6093], ["N", 0.0027, 0.8381, 0.6088], ["N", 0.0046, 0.3401, 0.609], ["Ga", 0.1678, 0.6675, 0.5666], ["Ga", 0.3339, 0.001, 0.5665], ["Ga", 0.1673, 0.1665, 0.5661], ["Ga", 0.3345, 0.5011, 0.5662], ["Ga", 0.4993, 0.8344, 0.5667], ["Ga", 0.4992, 0.3334, 0.5664], ["Ga", 0.6658, 0.6665, 0.5658], ["Ga", 0.8338, 0.9995, 0.5654], ["Ga", 0.6661, 0.167, 0.566], ["Ga", 0.8345, 0.501, 0.5659], ["Ga", 0.0007, 0.8342, 0.5657], ["Ga", 0.0012, 0.335, 0.5657], ["N", 0.0, 0.5, 0.5516], ["N", 0.1667, 0.8333, 0.5516], ["N", 0.0, 0.0, 0.5516], ["N", 0.1667, 0.3333, 0.5516], ["N", 0.3333, 0.6667, 0.5516], ["N", 0.3333, 0.1667, 0.5516], ["N", 0.5, 0.5, 0.5516], ["N", 0.6667, 0.8333, 0.5516], ["N", 0.5, 0.0, 0.5516], ["N", 0.6667, 0.3333, 0.5516], ["N", 0.8333, 0.6667, 0.5516], ["N", 0.8333, 0.1667, 0.5516], ["Ga", 0.0, 0.5, 0.5081], ["Ga", 0.1667, 0.8333, 0.5081], ["Ga", 0.0, 0.0, 0.5081], ["Ga", 0.1667, 0.3333, 0.5081], ["Ga", 0.3333, 0.6667, 0.5081], ["Ga", 0.3333, 0.1667, 0.5081], ["Ga", 0.5, 0.5, 0.5081], ["Ga", 0.6667, 0.8333, 0.5081], ["Ga", 0.5, 0.0, 0.5081], ["Ga", 0.6667, 0.3333, 0.5081], ["Ga", 0.8333, 0.6667, 0.5081], ["Ga", 0.8333, 0.1667, 0.5081], ["N", 0.1667, 0.6667, 0.4939], ["N", 0.3333, 1.0, 0.4939], ["N", 0.1667, 0.1667, 0.4939], ["N", 0.3333, 0.5, 0.4939], ["N", 0.5, 0.8333, 0.4939], ["N", 0.5, 0.3333, 0.4939], ["N", 0.6667, 0.6667, 0.4939], ["N", 0.8333, 1.0, 0.4939], ["N", 0.6667, 0.1667, 0.4939], ["N", 0.8333, 0.5, 0.4939], ["N", 0.0, 0.8333, 0.4939], ["N", 1.0, 0.3333, 0.4939], ["Ga", 0.1667, 0.6667, 0.4504], ["Ga", 0.3333, 1.0, 0.4504], ["Ga", 0.1667, 0.1667, 0.4504], ["Ga", 0.3333, 0.5, 0.4504], ["Ga", 0.5, 0.8333, 0.4504], ["Ga", 0.5, 0.3333, 0.4504], ["Ga", 0.6667, 0.6667, 0.4504], ["Ga", 0.8333, 1.0, 0.4504], ["Ga", 0.6667, 0.1667, 0.4504], ["Ga", 0.8333, 0.5, 0.4504], ["Ga", 0.0, 0.8333, 0.4504], ["Ga", 1.0, 0.3333, 0.4504], ["N", 0.0, 0.5, 0.4362], ["N", 0.1667, 0.8333, 0.4362], ["N", 0.0, 0.0, 0.4362], ["N", 0.1667, 0.3333, 0.4362], ["N", 0.3333, 0.6667, 0.4362], ["N", 0.3333, 0.1667, 0.4362], ["N", 0.5, 0.5, 0.4362], ["N", 0.6667, 0.8333, 0.4362], ["N", 0.5, 0.0, 0.4362], ["N", 0.6667, 0.3333, 0.4362], ["N", 0.8333, 0.6667, 0.4362], ["N", 0.8333, 0.1667, 0.4362], ["Ga", 0.0, 0.5, 0.3927], ["Ga", 0.1667, 0.8333, 0.3927], ["Ga", 0.0, 0.0, 0.3927], ["Ga", 0.1667, 0.3333, 0.3927], ["Ga", 0.3333, 0.6667, 0.3927], ["Ga", 0.3333, 0.1667, 0.3927], ["Ga", 0.5, 0.5, 0.3927], ["Ga", 0.6667, 0.8333, 0.3927], ["Ga", 0.5, 0.0, 0.3927], ["Ga", 0.6667, 0.3333, 0.3927], ["Ga", 0.8333, 0.6667, 0.3927], ["Ga", 0.8333, 0.1667, 0.3927], ["N", 0.1667, 0.6667, 0.3785], ["N", 0.3333, 1.0, 0.3785], ["N", 0.1667, 0.1667, 0.3785], ["N", 0.3333, 0.5, 0.3785], ["N", 0.5, 0.8333, 0.3785], ["N", 0.5, 0.3333, 0.3785], ["N", 0.6667, 0.6667, 0.3785], ["N", 0.8333, 1.0, 0.3785], ["N", 0.6667, 0.1667, 0.3785], ["N", 0.8333, 0.5, 0.3785], ["N", 0.0, 0.8333, 0.3785], ["N", 1.0, 0.3333, 0.3785], ["H", 0.3333, 1.0, 0.3558], ["H", 0.1667, 0.1667, 0.3558], ["H", 0.3333, 0.5, 0.3558], ["H", 0.5, 0.8333, 0.3558], ["H", 0.6667, 0.6667, 0.3558], ["H", 0.6667, 0.1667, 0.3558], ["H", 0.8333, 0.5, 0.3558], ["H", 0.0, 0.8333, 0.3558], ["H", 1.0, 0.3333, 0.3558], ["Ga", 0.9987, 0.4988, 0.0007], ["Ga", 0.1677, 0.8365, 0.9958], ["Ga", 0.998, 0.9983, 0.9988], ["Ga", 0.1625, 0.3281, 0.0016], ["Ga", 0.33, 0.6607, 0.0033], ["Ga", 0.3331, 0.1638, 0.0008], ["Ga", 0.4962, 0.4934, 0.9983], ["Ga", 0.6628, 0.8275, 0.0013], ["Ga", 0.4947, 0.9917, 0.0023], ["Ga", 0.6665, 0.3304, 0.0002], ["Ga", 0.8306, 0.66, 0.9992], ["Ga", 0.8277, 0.158, 0.9993], ["N", 0.1647, 0.6685, 0.0138], ["N", 0.3304, 0.9967, 0.0144], ["N", 0.1655, 0.1633, 0.0146], ["N", 0.332, 0.4937, 0.015], ["N", 0.4976, 0.8275, 0.0157], ["N", 0.5005, 0.3317, 0.014], ["N", 0.663, 0.6598, 0.0136], ["N", 0.8299, 0.9946, 0.0144], ["N", 0.6634, 0.1611, 0.0143], ["N", 0.8325, 0.4964, 0.0147], ["N", 0.9983, 0.8297, 0.0122], ["N", 0.9943, 0.3278, 0.0136], ["Ga", 0.166, 0.6681, 0.0573], ["Ga", 0.332, 0.9991, 0.0576], ["Ga", 0.1663, 0.1659, 0.0577], ["Ga", 0.3339, 0.4989, 0.0581], ["Ga", 0.5003, 0.833, 0.0586], ["Ga", 0.5003, 0.3336, 0.0574], ["Ga", 0.6661, 0.6652, 0.0573], ["Ga", 0.8334, 0.9996, 0.0576], ["Ga", 0.6667, 0.1664, 0.0576], ["Ga", 0.8332, 0.4998, 0.0577], ["Ga", 0.0003, 0.8329, 0.0564], ["Ga", 0.9988, 0.3324, 0.0575], ["N", 0.0, 0.5, 0.0719], ["N", 0.1667, 0.8333, 0.0719], ["N", 0.0, 0.0, 0.0719], ["N", 0.1667, 0.3333, 0.0719], ["N", 0.3333, 0.6667, 0.0719], ["N", 0.3333, 0.1667, 0.0719], ["N", 0.5, 0.5, 0.0719], ["N", 0.6667, 0.8333, 0.0719], ["N", 0.5, 0.0, 0.0719], ["N", 0.6667, 0.3333, 0.0719], ["N", 0.8333, 0.6667, 0.0719], ["N", 0.8333, 0.1667, 0.0719], ["Ga", 0.0, 0.5, 0.1154], ["Ga", 0.1667, 0.8333, 0.1154], ["Ga", 0.0, 0.0, 0.1154], ["Ga", 0.1667, 0.3333, 0.1154], ["Ga", 0.3333, 0.6667, 0.1154], ["Ga", 0.3333, 0.1667, 0.1154], ["Ga", 0.5, 0.5, 0.1154], ["Ga", 0.6667, 0.8333, 0.1154], ["Ga", 0.5, 0.0, 0.1154], ["Ga", 0.6667, 0.3333, 0.1154], ["Ga", 0.8333, 0.6667, 0.1154], ["Ga", 0.8333, 0.1667, 0.1154], ["N", 0.1667, 0.6667, 0.1297], ["N", 0.3333, 1.0, 0.1297], ["N", 0.1667, 0.1667, 0.1297], ["N", 0.3333, 0.5, 0.1297], ["N", 0.5, 0.8333, 0.1297], ["N", 0.5, 0.3333, 0.1297], ["N", 0.6667, 0.6667, 0.1297], ["N", 0.8333, 1.0, 0.1297], ["N", 0.6667, 0.1667, 0.1297], ["N", 0.8333, 0.5, 0.1297], ["N", 0.0, 0.8333, 0.1297], ["N", 1.0, 0.3333, 0.1297], ["Ga", 0.1667, 0.6667, 0.1732], ["Ga", 0.3333, 1.0, 0.1732], ["Ga", 0.1667, 0.1667, 0.1732], ["Ga", 0.3333, 0.5, 0.1732], ["Ga", 0.5, 0.8333, 0.1732], ["Ga", 0.5, 0.3333, 0.1732], ["Ga", 0.6667, 0.6667, 0.1732], ["Ga", 0.8333, 1.0, 0.1732], ["Ga", 0.6667, 0.1667, 0.1732], ["Ga", 0.8333, 0.5, 0.1732], ["Ga", 0.0, 0.8333, 0.1732], ["Ga", 1.0, 0.3333, 0.1732], ["N", 0.0, 0.5, 0.1874], ["N", 0.1667, 0.8333, 0.1874], ["N", 0.0, 0.0, 0.1874], ["N", 0.1667, 0.3333, 0.1874], ["N", 0.3333, 0.6667, 0.1874], ["N", 0.3333, 0.1667, 0.1874], ["N", 0.5, 0.5, 0.1874], ["N", 0.6667, 0.8333, 0.1874], ["N", 0.5, 0.0, 0.1874], ["N", 0.6667, 0.3333, 0.1874], ["N", 0.8333, 0.6667, 0.1874], ["N", 0.8333, 0.1667, 0.1874], ["Ga", 0.0, 0.5, 0.2309], ["Ga", 0.1667, 0.8333, 0.2309], ["Ga", 0.0, 0.0, 0.2309], ["Ga", 0.1667, 0.3333, 0.2309], ["Ga", 0.3333, 0.6667, 0.2309], ["Ga", 0.3333, 0.1667, 0.2309], ["Ga", 0.5, 0.5, 0.2309], ["Ga", 0.6667, 0.8333, 0.2309], ["Ga", 0.5, 0.0, 0.2309], ["Ga", 0.6667, 0.3333, 0.2309], ["Ga", 0.8333, 0.6667, 0.2309], ["Ga", 0.8333, 0.1667, 0.2309], ["N", 0.1667, 0.6667, 0.2451], ["N", 0.3333, 1.0, 0.2451], ["N", 0.1667, 0.1667, 0.2451], ["N", 0.3333, 0.5, 0.2451], ["N", 0.5, 0.8333, 0.2451], ["N", 0.5, 0.3333, 0.2451], ["N", 0.6667, 0.6667, 0.2451], ["N", 0.8333, 1.0, 0.2451], ["N", 0.6667, 0.1667, 0.2451], ["N", 0.8333, 0.5, 0.2451], ["N", 0.0, 0.8333, 0.2451], ["N", 1.0, 0.3333, 0.2451], ["H", 0.3333, 1.0, 0.2678], ["H", 0.1667, 0.1667, 0.2678], ["H", 0.3333, 0.5, 0.2678], ["H", 0.5, 0.8333, 0.2678], ["H", 0.6667, 0.6667, 0.2678], ["H", 0.6667, 0.1667, 0.2678], ["H", 0.8333, 0.5, 0.2678], ["H", 0.0, 0.8333, 0.2678], ["H", 1.0, 0.3333, 0.2678], ["O", 0.2951, 0.3529, 0.7175], ["O", 0.2563, 0.7037, 0.8], ["O", 0.9959, 0.1624, 0.7093], ["O", 0.8943, 0.8916, 0.7173], ["O", 0.3993, 0.4622, 0.8516], ["Sn", 0.1841, 0.1797, 0.6919], ["O", 0.7656, 0.2961, 0.9088], ["O", 0.591, 0.6322, 0.7153], ["O", 0.9357, 0.1477, 0.8327], ["O", 0.4702, 0.8058, 0.8627], ["O", 0.2058, 0.5856, 0.8532], ["O", 0.1655, 0.8529, 0.6642], ["O", 0.7089, 0.102, 0.7075], ["O", 0.8696, 0.3606, 0.712], ["O", 0.3261, 0.1645, 0.6667], ["O", 0.1778, 0.0122, 0.7122], ["Zr", 0.887, 0.269, 0.8774], ["Zr", 0.7959, 0.9831, 0.691], ["Zr", 0.918, 0.0175, 0.7548], ["O", 0.8503, 0.1661, 0.661], ["O", 0.7942, 0.121, 0.9581], ["O", 0.0031, 0.0085, 0.7963], ["O", 0.1842, 0.8587, 0.955], ["Zr", 0.132, 0.2136, 0.8075], ["O", 0.0205, 0.4624, 0.9025], ["Zr", 0.3889, 0.0947, 0.7997], ["O", 0.0071, 0.5068, 0.9593], ["O", 0.8208, 0.8054, 0.8517], ["Sn", 0.8553, 0.0017, 0.9317], ["O", 0.8399, 0.4184, 0.7884], ["Sn", 0.3046, 0.3088, 0.9354], ["O", 0.2641, 0.1499, 0.8197], ["O", 0.1705, 0.7689, 0.7172], ["O", 0.0931, 0.5683, 0.7581], ["O", 0.2626, 0.4297, 0.9081], ["O", 0.4247, 0.9851, 0.8309], ["O", 0.5008, 0.8478, 0.7716], ["Sn", 0.0073, 0.8392, 0.6909], ["O", 0.5027, 0.056, 0.6654], ["O", 0.1509, 0.4752, 0.7113], ["O", 0.2286, 0.1493, 0.9075], ["Zr", 0.6699, 0.3944, 0.7667], ["O", 0.1686, 0.3442, 0.9603], ["Sn", 0.4752, 0.7996, 0.9358], ["Zr", 0.0467, 0.5341, 0.8086], ["O", 0.3502, 0.6516, 0.6656], ["O", 0.926, 0.1415, 0.9002], ["O", 0.9188, 0.3749, 0.8387], ["O", 0.6666, 0.9749, 0.8184], ["Zr", 0.1978, 0.4156, 0.7557], ["O", 0.5018, 0.3076, 0.7928], ["O", 0.7992, 0.616, 0.9591], ["Zr", 0.3836, 0.5482, 0.6963], ["Zr", 0.5022, 0.4782, 0.8136], ["Zr", 0.7894, 0.2045, 0.8092], ["O", 0.6965, 0.9085, 0.7332], ["O", 0.6515, 0.4013, 0.7212], ["Zr", 0.8237, 0.9317, 0.8213], ["O", 0.2647, 0.8974, 0.8866], ["O", 0.8202, 0.1218, 0.7707], ["O", 0.0787, 0.3778, 0.7962], ["Sn", 0.269, 0.009, 0.9251], ["O", 0.6867, 0.3212, 0.9598], ["O", 0.0036, 0.0281, 0.9593], ["O", 0.1702, 0.3272, 0.6636], ["O", 0.6904, 0.1545, 0.8575], ["O", 0.5106, 0.5049, 0.6662], ["O", 0.677, 0.5102, 0.8365], ["O", 0.4734, 0.1066, 0.9104], ["O", 0.6377, 0.5556, 0.7726], ["Zr", 0.6003, 0.0279, 0.7462], ["O", 0.0128, 0.498, 0.6654], ["Sn", 0.6906, 0.5527, 0.6908], ["O", 0.6862, 0.3817, 0.6637], ["O", 0.9668, 0.6618, 0.9006], ["Sn", 0.0004, 0.3231, 0.6846], ["Sn", 0.6371, 0.1434, 0.9375], ["O", 0.6125, 0.971, 0.9112], ["Zr", 0.3397, 0.9732, 0.6968], ["O", 0.5169, 0.6712, 0.9102], ["Sn", 0.023, 0.5655, 0.714], ["Zr", 0.8205, 0.6371, 0.8634], ["Zr", 0.3684, 0.5863, 0.8759], ["Sn", 0.6582, 0.2432, 0.6945], ["O", 0.3302, 0.6482, 0.9625], ["O", 0.6097, 0.1621, 0.782], ["O", 0.8136, 0.8238, 0.9142], ["Zr", 0.5014, 0.002, 0.873], ["O", 0.106, 0.2031, 0.7619], ["O", 0.5262, 0.6744, 0.8068], ["O", 0.6443, 0.807, 0.9598], ["O", 0.7749, 0.8416, 0.7799], ["O", 0.6745, 0.8506, 0.6627], ["O", 0.3399, 0.1722, 0.9599], ["Sn", 0.1357, 0.6887, 0.8787], ["Zr", 0.4578, 0.8091, 0.8164], ["O", 0.3156, 0.4021, 0.789], ["O", 0.8348, 0.6999, 0.6627], ["Zr", 0.8497, 0.4921, 0.9279], ["O", 0.0023, 0.0027, 0.6653], ["O", 0.4292, 0.8798, 0.7204], ["Zr", 0.5961, 0.7149, 0.7575], ["O", 0.3732, 0.6121, 0.7432], ["O", 0.7036, 0.5303, 0.9037], ["O", 0.3116, 0.9502, 0.7688], ["O", 0.4895, 0.9695, 0.9611], ["O", 0.4995, 0.1343, 0.7232], ["Sn", 0.1643, 0.5039, 0.9356], ["O", 0.0036, 0.6561, 0.8425], ["Zr", 0.2871, 0.7643, 0.7544], ["O", 0.4875, 0.4785, 0.9557], ["O", 0.281, 0.686, 0.9104], ["O", 0.8942, 0.6445, 0.7122], ["Sn", 0.6645, 0.6486, 0.9327]]}, "definitions": "The barrier for holes is the channel's valence edge less the insulator's, and that for electrons is the insulator's conduction edge less the channel's. By our own rule, the glass's valence edge passes over one filled level for every 20 anions, which in oxides usually puts it 0.2 to 0.7 eV under the highest, and with nitrogen can put it further. Its conduction edge passes over up to as many empty levels that are spread over fewer than ten atoms.", "run_times": ["r²SCAN and HSE06 on the channel's crystal (4 atoms): 11 s on 16 vCPUs (Intel Xeon).", "melt, quench and vibrations of the glass with PET-MAD, 6 runs (105 atoms): 2,635 to 2,782 s each on 4 vCPUs (AMD EPYC).", "r²SCAN relaxation of the glass in the DFT code, 6 runs (105 atoms): 156 to 496 s each on 16 vCPUs (AMD EPYC, Intel Xeon).", "levels of the glass in the DFT code, once with HSE06 and twice with dielectric-dependent PBE0, 6 runs (105 atoms): 268 to 823 s each on 16 vCPUs (AMD EPYC, Intel Xeon).", "melt and quench of the insulator on the channel with PET-MAD, 10 runs (282 atoms): 1,412 to 3,982 s each on 16 vCPUs (AMD EPYC).", "r²SCAN relaxation of the stack in the DFT code, 10 runs (372 atoms): 296 to 666 s each on 16 vCPUs (AMD EPYC, Intel Xeon)."]}